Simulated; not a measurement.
{"formula": "ErFeO3", "space_group": "Pnma", "property": "the electronic and static permittivities, Born charges and optical vibrations at Γ", "method": {"name": "the dielectric response, starting from the crystal as relaxed in HSE06", "program": "our DFT code", "run_in": "HSE06", "as_run": ["Our DFT code calculated the response to a field and the vibrations at Γ by perturbation theory in HSE06, for the relaxed crystal, in its magnetic order. The force constants come from a coarser k-mesh than usual, on which soft polar vibrations come out too soft."], "by_quantity": ["birefringence: HSE06, of the electrons alone, at long wavelengths; in size", "refractive index: HSE06, of the electrons alone, at long wavelengths"], "in_general": "Perturbation theory gives the electronic permittivity and, except in most magnets, the Born charges. Where it can't take the ground state's functional, another stands in. Harmonic vibrations give the ions' part. Against measurements, r²SCAN's electronic permittivity was typically 5% off (HSE06's 2%), at worst 31% high or 66% low, and the top frequency 3%. Across 120 crystals, r²SCAN's static permittivity was typically 4% off below 20, and 21% above. Our DFT code gives the electrons' response and force constants. A repeat uses VASP. Our own scripts take slopes where runs give only forces or Berry phases, impose symmetry and sum rules, find the modes, and apply Gonze and Lee's formulas.", "caveats": ["Our PAW files hold the 4f electrons of Er in the core, as those of a trivalent ion, so its 4f moments and levels are left out unless a method treats that shell by name."]}, "notes": ["Our DFT code calculated the response to a field and the vibrations at Γ by perturbation theory in HSE06, for the relaxed crystal, in its magnetic order. The force constants come from a coarser k-mesh than usual, on which soft polar vibrations come out too soft."], "values": {"electronic_permittivity": 4.95, "static_permittivity": 25.7, "refractive_index": 2.224, "birefringence": 0.055, "lowest_optical_vibration_at_Γ_in_cm⁻¹": 75, "highest_vibration_at_Γ_without_the_longitudinal_shift_in_cm⁻¹": 670, "highest_vibration_at_Γ_with_the_longitudinal_shift_in_cm⁻¹": 670}, "structure": {"cell": {"a": 5.558, "b": 7.578, "c": 5.228}, "sites": [["Er", "4c", 0.0706, 0.25, 0.4793], ["Fe", "4a", 0, 0, 0], ["O", "4c", 0.4559, 0.25, 0.618], ["O", "8d", 0.1944, 0.5606, 0.6919]], "relaxed_in": "HSE06", "starting_structure": "a measured one from the Crystallography Open Database"}, "notes_on_the_results": {"notes": ["Electronic permittivity ε∞, with the ions held: 5.07 along a, 4.82 along b and 4.95 along c, with a mean of 4.95. Well below the gap and above the vibrations, the mean gives a refractive index of 2.224, and the birefringence is 0.055.", "Born charges in e, as means over directions: Er +3.79, Fe +3.99, O1 −2.60 (principal values −3.16, −2.73 and −1.90), O2 −2.59 (principal values −3.33, −2.33 and −2.11).", "Static permittivity, with the ions free and the cell held: 23.1 along a, 28.8 along b and 25.3 along c, with a mean of 25.7. Of the 20.8 that the ions add to the mean, 4.13 comes from the vibration at 144 cm⁻¹ (kinetic energy 58% O, 26% Er and 16% Fe), 2.93 from that at 316 cm⁻¹ (52% Fe and 47% O) and 2.61 from that at 250 cm⁻¹ (71% Fe and 26% O). The lowest vibration that adds 0.1 or more is at 113 cm⁻¹ (80% Er and 17% Fe), and adds 0.16. The polar vibrations' mean frequency, weighted by what each adds and taken over inverse squares, is 212 cm⁻¹.", "Optical vibrations at Γ, without the longitudinal shift, run from 75 to 670 cm⁻¹, and number 57. The lowest one's kinetic energy is 79% Er and 13% O, and the highest one's 100% O. With the field that a long polar wave brings, the polar vibrations reach 668 cm⁻¹ at most, so the highest frequency is still the 670 of one that isn't polar."]}, "run_times": {"this_calculation": ["Our DFT code, HSE06 DFPT Γ-point phonons with their ground state (20 atoms, 24 k-points, spin-polarised): 53 min on 32 vCPUs (Intel Xeon).", "Our DFT code, HSE06 single point (20 atoms, 24 k-points, spin-polarised): 1.9 min on 16 vCPUs (AMD EPYC).", "Our DFT code, HSE06 DFPT permittivity and Born charges with their ground state (20 atoms, 24 k-points, spin-polarised): 8.9 min on 32 vCPUs (Intel Xeon).", "Together these used 33 vCPU-hours."]}}